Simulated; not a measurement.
{"formula": "K2H7P3O9", "space_group": "P-1", "property": "orbital make-up of the electronic states", "method": {"name": "r²SCAN, with Löwdin's projections of the states", "program": "our DFT code", "known_error": "In our tests on 61 crystals, our DFT code and VASP agreed within 0.05 eV on a centre and 1 point on a share nine times in ten, but another choice of orbitals often changes a share by 10 to 60% of itself, and typically moves a centre by 0.1 eV, or by 0.3 for an early metal's d and 0.7 for a metal's p."}, "notes": ["Our DFT code projects the states on free atoms' orbitals, made orthogonal by Löwdin's method, and our own script averages over energy, so counts and shares are approximate.", "A shell's centre is the mean energy of the middle 80% of its filled states, over all its element's atoms, and its marks are the means around their 10% and 90% points. Its count includes its share of the bonds, so a formally empty shell has one too.", "What a shell has below the lowest energy that is counted, as in the 2s bands of N, O and F, is left out, so its count can be short.", "Energies are from the valence-band top, and states are counted down to −12 eV, or −17 for K 3p. A shell may have gaps between its marks, so its centre is a mean and needn't be a level. Weight in a distant band can pull a mark far out, and the centre too.", "The shares of the highest filled and the lowest empty state are means over any states that are degenerate with them. Those within 0.3 eV can differ, since a flatter band nearby can outweigh that state.", "The remaining notes are on the crystal's structure and ground state.", "The gap in r²SCAN is typically 20 to 30% too narrow, by our tests."], "caution": "Some of these results are doubtful; see the notes after them.", "values": {"filled_shells": {"K 3p": {"electrons_per_atom": 6.0, "centre_eV": -10.27, "lower_mark_eV": -10.4, "upper_mark_eV": -10.2}, "H 1s": {"electrons_per_atom": 0.7, "centre_eV": -4.5, "lower_mark_eV": -8.6, "upper_mark_eV": -0.3}, "P 3p": {"electrons_per_atom": 1.5, "centre_eV": -4.76, "lower_mark_eV": -7.2, "upper_mark_eV": -2.2}, "O 2p": {"electrons_per_atom": 5.0, "centre_eV": -2.18, "lower_mark_eV": -6.6, "upper_mark_eV": -0.3}}, "shares_within_0.3_eV_of_the_valence_band_top_percent": {"O 2p": 89, "H 1s": 7, "P 3p": 1, "the rest": 3}, "shares_within_0.3_eV_of_the_conduction_band_bottom_percent": {"P 3p": 23, "H 1s": 11, "O 2p": 9, "the rest": 57}, "shares_of_the_highest_filled_state_percent": {"O 2p": 85, "H 1s": 11, "P 3p": 1, "the rest": 4}, "shares_of_the_lowest_empty_state_percent": {"P 3p": 18, "H 1s": 8, "O 2p": 8, "the rest": 66}}, "structure": {"cell": {"a": 7.601, "b": 8.504, "c": 8.984, "alpha": 78.63, "beta": 67.39, "gamma": 87.57}, "sites": [["K", "2i", 0.0871, 0.0784, 0.152], ["K", "2i", 0.1842, 0.5972, 0.0971], ["H", "2i", 0.1549, 0.5885, 0.5035], ["H", "2i", 0.202, 0.2554, 0.6355], ["H", "2i", 0.2497, 0.9146, 0.4222], ["H", "2i", 0.3531, 0.2949, 0.2503], ["H", "2i", 0.4243, 0.5186, 0.6628], ["H", "2i", 0.4293, 0.9147, 0.6239], ["H", "2i", 0.4485, 0.8228, 0.2101], ["P", "2i", 0.0337, 0.7189, 0.5158], ["P", "2i", 0.3558, 0.3658, 0.7555], ["P", "2i", 0.4398, 0.8955, 0.7785], ["O", "2i", 0.0035, 0.2406, 0.6408], ["O", "2i", 0.1338, 0.3213, 0.3228], ["O", "2i", 0.1521, 0.8601, 0.5299], ["O", "2i", 0.178, 0.3747, 0.9013], ["O", "2i", 0.2465, 0.9078, 0.9072], ["O", "2i", 0.3362, 0.264, 0.6354], ["O", "2i", 0.401, 0.9895, 0.2388], ["O", "2i", 0.4711, 0.7038, 0.2026], ["O", "2i", 0.4933, 0.2825, 0.1878]], "relaxed_in": "r²SCAN", "starting_structure": "a measured one from the Crystallography Open Database"}, "ground_state": {"method": "r²SCAN", "program": "our DFT code", "energy_above_hull_meV_per_atom": 18, "magnetic_order": "none"}, "notes_on_the_results": {"notes": ["The highest energy at which K 3p holds most of the states is −10.13 eV, and the next band begins 0.95 eV above that.", "The rest of the states lies in shells that aren't named, such as most elements' outer s, or in no orbital, as between the atoms. At the conduction-band bottom it is so large that the named shells are a poor description. Most metals' empty p shells aren't projected on, so their neighbours' counts and shares take in part of that weight."]}, "run_times": {"this_property": ["Our DFT code, r²SCAN single point with density of states (42 atoms, 36 k-points, 392-point k-mesh for the density of states): 1.7 min on 16 vCPUs (AMD EPYC)."]}}